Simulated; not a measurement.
{"formula": "Ba2As2TeO9", "space_group": "P-1", "property": "spin–orbit splittings at the band edges", "method": {"name": "r²SCAN with spin–orbit coupling", "program": "dft", "known_error": "In our tests on 11 semiconductors with no atom heavier than tellurium, r²SCAN's split-off energies were typically 5% under the measured ones (in Carrier and Wei, arXiv:cond-mat/0403409), while its gaps are usually too narrow, and its spin splittings have had only one test against measurement (Sakano et al., arXiv:1205.3005)."}, "notes": ["The bands, and so the gap, were made self-consistent with spin–orbit coupling, with no atom moved.", "The crystal has an inversion, which with time reversal keeps every level twofold, so no band's spins are split.", "Coordinates of k are in the reciprocal axes of the conventional cell.", "The remaining notes are on the crystal's structure and ground state.", "The gap in r²SCAN is typically 20 to 30% too narrow, by our tests."], "values": {"r²SCAN_gap_without_the_coupling_eV": 4.28, "r²SCAN_gap_with_the_coupling_eV": 4.25, "valence_top_at": "near k = (0.5, 0.5, 0.17)", "conduction_bottom_at": "zone-boundary point k = (0.5, 0.5, 0)", "valence_spin_splitting_meV": 0, "valence_spin_splitting_coefficient_α_eV_Å": 0, "conduction_spin_splitting_meV": 0, "conduction_spin_splitting_coefficient_α_eV_Å": 0}, "structure": {"cell": {"a": 7.175, "b": 7.499, "c": 9.146, "alpha": 77.16, "beta": 80.8, "gamma": 76.57}, "sites": [["Ba", "2i", 0.1126, 0.3818, 0.2388], ["Ba", "2i", 0.3691, 0.8032, 0.4171], ["As", "2i", 0.1393, 0.1203, 0.6448], ["As", "2i", 0.3736, 0.5158, 0.8154], ["Te", "2i", 0.357, 0.8912, 0.9547], ["O", "2i", 0.0499, 0.7028, 0.3456], ["O", "2i", 0.0728, 0.9142, 0.6722], ["O", "2i", 0.1817, 0.5233, 0.9424], ["O", "2i", 0.288, 0.1535, 0.4826], ["O", "2i", 0.2938, 0.1111, 0.779], ["O", "2i", 0.3319, 0.5139, 0.6416], ["O", "2i", 0.3809, 0.074, 0.0937], ["O", "2i", 0.4361, 0.6647, 0.1415], ["O", "2i", 0.4723, 0.7099, 0.8057]], "relaxed_in": "r²SCAN", "starting_structure": "a guess, made by putting other elements into another crystal's structure, and relaxing or resizing it with learned potentials"}, "ground_state": {"method": "r²SCAN", "program": "dft", "energy_above_hull_meV_per_atom": 0, "magnetic_order": "none"}, "notes_on_the_results": {"notes": ["Without the coupling, neither edge is a threefold level that lies clear of the other bands, so no split-off energy is given."]}, "run_times": {"this_property": ["r²SCAN+SOC single point with band energies (28 atoms, 24 k-points, with a search for the band edges over many further k-points): 37 s on 16 vCPUs (AMD EPYC)."]}}